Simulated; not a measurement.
{"formula": "MoPd6Cu", "space_group": "P4/mmm", "property": "orbital make-up of the electronic states", "method": {"name": "r²SCAN, with Löwdin's projections of the states", "program": "our DFT code", "known_error": "In our tests on 61 crystals, our DFT code and VASP agreed within 0.05 eV on a centre and 1 point on a share nine times in ten, but another choice of orbitals often changes a share by 10 to 60% of itself, and typically moves a centre by 0.1 eV, or by 0.3 for an early metal's d and 0.7 for a metal's p."}, "notes": ["Our DFT code projects the states on free atoms' orbitals, made orthogonal by Löwdin's method, and our own script averages over energy, so counts and shares are approximate.", "A shell's centre is the mean energy of the middle 80% of its filled states, over all its element's atoms, and its marks are the means around their 10% and 90% points. Its count includes its share of the bonds, so a formally empty shell has one too.", "Energies are from the Fermi level, and states are counted down to −12 eV, or −17 for Mo 4d. A shell may have gaps between its marks, so its centre is a mean and needn't be a level. Weight in a distant band can pull a mark far out, and the centre too.", "Densities of states are of both spins, and are converged to about 5%, except beside narrow peaks and in dips. Those at the Fermi level are averaged over about 0.1 eV, so beside a steep edge they take in its tail.", "The rest of the states lies in shells that aren't named, such as most elements' outer s, or in no orbital, as between the atoms. Most metals' empty p shells aren't projected on, so their neighbours' counts and shares take in part of that weight."], "caution": "The crystal's structure or ground state is in some doubt; see the notes after the results.", "structure": {"cell": {"a": 3.887, "c": 7.686}, "sites": [["Mo", "1a", 0, 0, 0], ["Pd", "1c", 0.5, 0.5, 0], ["Pd", "1d", 0.5, 0.5, 0.5], ["Pd", "4i", 0, 0.5, 0.2469], ["Cu", "1b", 0, 0, 0.5]], "relaxed_in": "r²SCAN", "starting_structure": "a calculated one from the Alexandria database"}, "values": {"filled_shells": {"Mo 4d": {"electrons_per_atom": 5.0, "centre_eV": -3.18, "lower_mark_eV": -5.5, "upper_mark_eV": -0.5}, "Pd 4d": {"electrons_per_atom": 9.3, "centre_eV": -3.03, "lower_mark_eV": -5.1, "upper_mark_eV": -0.8}, "Cu 3d": {"electrons_per_atom": 9.8, "centre_eV": -1.89, "lower_mark_eV": -3.5, "upper_mark_eV": -0.9}}, "states_at_the_fermi_level_per_eV_per_atom": 0.64, "mean_states_per_eV_per_atom_in_ranges_from_the_fermi_level": {"−1.5 to 0 eV": 1.38, "−0.3 to 0 eV": 0.91, "0 to 0.3 eV": 0.52, "0 to 1.5 eV": 0.7}, "shares_at_the_fermi_level_percent": {"Pd 4d": 58, "Mo 4d": 25, "Cu 3d": 7, "the rest": 10}, "states_at_the_fermi_level_per_eV_per_atom_of_its_element": {"Mo 4d": 1.27, "Pd 4d": 0.5, "Cu 3d": 0.35}}, "ground_state": {"method": "r²SCAN", "program": "our DFT code", "energy_above_hull_meV_per_atom": 15, "magnetic_order": "none"}, "notes_on_the_results": {"notes": ["Within 1.5 eV of the Fermi level the density of states, per eV and atom and averaged over about 0.1 eV, is highest (1.85) at −1.20 eV. Within 1.5 eV of the Fermi level it is lowest (0.34) at the upper end of that range.", "The remaining notes are on the crystal's structure and ground state.", "Another structure of this formula, one built by analogy with a form of TiPd₆Cu, in space group P4/mmm too but with its atoms arranged differently, lies 13 meV per atom below the crystal."]}, "run_times": {"this_property": ["Our DFT code, r²SCAN single point with density of states (8 atoms, 405 k-points, 2,601-point k-mesh for the density of states): 13 s on 16 vCPUs (AMD EPYC)."]}}